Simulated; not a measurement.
{"formula": "Rh2As", "space_group": "Pnma", "property": "Bader charges", "method": {"name": "r²SCAN, with Bader's analysis of the density", "program": "our DFT code", "known_error": "In our tests on over 100 crystals, our DFT code's and VASP's mean charges of an element differed by 0.01 e in the median, and by about 0.3 e at most, in perchlorates, where our DFT code's match a calculation with all the electrons."}, "notes": ["Sites are numbered by element in the order of the structure's list, and are given only where an element's atoms differ by 0.05 e or more.", "A Bader charge is not an oxidation state: in a salt it's usually smaller, and in an alloy it also counts how the atoms share the space.", "Our own script averages the atoms' charges, and gives any maximum of the density on a bond between two like atoms of a non-metal or metalloid to those atoms.", "Electrons between the atoms, as in an electride, count as an atom's unless the density has a maximum there.", "The remaining notes are on the crystal's structure and ground state.", "A real form can lie above another if it is made at high pressure or temperature. DFT can also misrank two forms, as r²SCAN puts rutile above anatase, and hcp Co above bcc."], "values": {"mean_charges_e": {"Rh": -0.09, "As": 0.17}, "charges_of_unlike_sites_e": {"Rh1": -0.02, "Rh2": -0.15}, "mean_basin_volumes_Å3": {"Rh": 14.9, "As": 13.2}}, "structure": {"cell": {"a": 5.928, "b": 3.938, "c": 7.374}, "sites": [["Rh", "4c", 0.0328, 0.25, 0.1712], ["Rh", "4c", 0.1444, 0.25, 0.5708], ["As", "4c", 0.2401, 0.25, 0.8847]], "relaxed_in": "r²SCAN", "starting_structure": "a calculated one from the Materials Project"}, "ground_state": {"method": "r²SCAN", "program": "our DFT code", "energy_above_hull_meV_per_atom": 109, "magnetic_order": "none"}, "notes_on_the_results": {"notes": ["The remaining notes are on the crystal's structure and ground state.", "The crystal lies 109 meV per atom above another structure of this formula, one from the Materials Project in space group Fm-3m."]}, "run_times": {"this_property": ["Our DFT code, r²SCAN single point with Bader charges (12 atoms, 540 k-points): 20 s on 16 vCPUs (AMD EPYC)."]}}